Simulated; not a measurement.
{"formula": "NaPb2IO6", "space_group": "Fm-3m", "property": "refractive index and optical absorption", "method": {"name": "r²SCAN with spin–orbit coupling, by independent particles, with the shift that would give HSE06's gap without the coupling, and without excitons, local fields or phonons", "program": "dft", "known_error": "In our tests it missed 15 measured gaps of compounds of Tl, Pb or Bi by 0.4 eV on average, mostly too low, and eight refractive indices were 4% too high."}, "notes": ["Each transition is smeared by 0.1 eV, which limits how well an onset is placed.", "In our tests on five halides of Tl or Pb, HSE06's gap with the coupling was 0.4 to 1.0 eV narrower than the measured one.", "The remaining notes are on the crystal's structure and ground state.", "A real form can lie above another if it is made at high pressure or temperature. DFT can also misrank two forms, as r²SCAN puts rutile above anatase, and hcp Co above bcc.", "The gap in r²SCAN is typically 20 to 30% too narrow, by our tests.", "With spin–orbit coupling a gap in r²SCAN is usually too narrow, so it needn't be nearer the real one than the gap without."], "caution": "The crystal's structure or ground state is in some doubt; see the notes after the results.", "structure": {"cell": {"a": 8.165}, "sites": [["Na", "4a", 0, 0, 0], ["Pb", "8c", 0.25, 0.25, 0.25], ["I", "4b", 0.5, 0.5, 0.5], ["O", "24e", 0.2707, 0, 0]], "relaxed_in": "r²SCAN", "starting_structure": "a calculated one from the Materials Project"}, "values": {"refractive_index_at_long_wavelengths": 2.21, "electronic_permittivity": 4.89, "refractive_index_at_589_nm": 2.29, "abbe_number": 20, "onset_of_direct_absorption_at_1_per_μm_eV": 3.99, "onset_above_band_gap_eV": 0.12, "onset_of_direct_absorption_at_10_per_μm_eV": 4.43, "direct_absorption_at_589_nm_per_μm": 0, "efficiency_of_an_ideal_solar_cell_0.5_μm_thick_by_direct_absorption_percent": 0.0}, "ground_state": {"method": "r²SCAN", "program": "dft", "energy_above_hull_meV_per_atom": 31, "magnetic_order": "none"}, "notes_on_the_results": {"notes": ["Every transition is moved up by 0.84 eV, which without the coupling would make the least direct gap 4.27 eV, as in HSE06. The coupling narrows r²SCAN's least direct gap by 0.40 eV, to 3.03 eV, which the shift makes 3.87 eV. It narrows r²SCAN's band gap by 0.40 eV, and the same change turns the 4.27 eV in HSE06 into 3.87 eV.", "Up to 11 eV, the mean ε₂, smoothed by 0.1 eV, has peaks of 8.3 at 5.2 eV, 5.9 at 7.2 eV, 6.2 at 8.1 eV and 3.2 at 9.4 eV.", "Without the coupling, by the same functional and shift, absorption would reach 1 per μm at 4.41 eV, which is 0.14 eV above its band gap of 4.27 eV; the index at 589 nm would be 2.22; the Abbe number would be 25.6; a film's efficiency would be 0.0%.", "The remaining notes are on the crystal's structure and ground state.", "The crystal lies 31 meV per atom above another structure of this formula, one from the Materials Project in space group P2_1/c."]}, "run_times": {"this_property": ["HSE06 single point (10 atoms, 4×4×4 k-mesh): 9 s on 16 vCPUs (AMD EPYC).", "r²SCAN+SOC single point with band energies (10 atoms, 4×4×4 k-mesh, with a search for the band edges over many further k-points): 6 s on 16 vCPUs (AMD EPYC).", "r²SCAN+SOC single point with independent-particle optics (10 atoms, 5×5×5 k-mesh, 30×30×30 k-mesh for the optics, 150 bands): 4.2 min on 16 vCPUs (AMD EPYC).", "r²SCAN single point with independent-particle optics (10 atoms, 5×5×5 k-mesh, 30×30×30 k-mesh for the optics, 75 bands): 32 s on 16 vCPUs (AMD EPYC).", "r²SCAN single point with independent-particle optics (10 atoms, 5×5×5 k-mesh, 75 bands, k·p interpolation between the k-points): 23 s on 4 vCPUs (AMD EPYC).", "Together these used 82 vCPU-minutes."]}}